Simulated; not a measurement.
{"formula": "CsAlS3", "space_group": "Cc", "property": "Bader charges", "method": {"name": "r²SCAN+rVV10, with Bader's analysis of the density", "program": "our DFT code", "known_error": "In our tests on over 100 crystals, our DFT code's and VASP's mean charges of an element differed by 0.01 e in the median, and by about 0.3 e at most, in perchlorates, where our DFT code's match a calculation with all the electrons."}, "notes": ["Sites are numbered by element in the order of the structure's list, and are given only where an element's atoms differ by 0.05 e or more.", "A Bader charge is not an oxidation state: in a salt it's usually smaller, and in an alloy it also counts how the atoms share the space.", "Our own script averages the atoms' charges, and gives any maximum of the density on a bond between two like atoms of a non-metal or metalloid to those atoms.", "The remaining notes are on the crystal's structure and ground state.", "The gap in r²SCAN+rVV10 is typically 20 to 30% too narrow, by our tests."], "values": {"mean_charges_e": {"Cs": 0.84, "Al": 2.34, "S": -1.06}, "charges_of_unlike_sites_e": {"S1": -1.57, "S2": -0.81, "S3": -0.81}, "mean_basin_volumes_Å3": {"Cs": 38.7, "Al": 5.0, "S": 33.2}}, "structure": {"cell": {"a": 7.617, "b": 12.603, "c": 6.337, "beta": 109.69}, "sites": [["Cs", "4a", 0, 0.1644, 0], ["Al", "4a", 0.0463, 0.4806, 0.6166], ["S", "4a", 0.2164, 0.4251, 0.9582], ["S", "4a", 0.2917, 0.0772, 0.6167], ["S", "4a", 0.4395, 0.1655, 0.9058]], "relaxed_in": "r²SCAN+rVV10", "starting_structure": "a calculated one from the Alexandria database"}, "ground_state": {"method": "r²SCAN+rVV10", "program": "our DFT code", "energy_above_hull_meV_per_atom": 30, "magnetic_order": "none"}, "notes_on_the_results": {"notes": ["The remaining notes are on the crystal's structure and ground state.", "Another structure of this formula, one built by analogy with a form of CsGaS₃, in space group P2_1/c, lies 9 meV per atom below the crystal."]}, "run_times": {"this_property": ["Our DFT code, r²SCAN+rVV10 single point with Bader charges (10 atoms, 150 k-points): 11 s on 16 vCPUs (Intel Xeon)."]}}